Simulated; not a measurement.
{"formula": "V6Cr5Ni", "space_group": "Immm", "property": "electric field gradients and quadrupole couplings", "method": {"name": "r²SCAN", "program": "our DFT code", "known_error": "In our tests on 74 crystals, none a known magnet or with a U, 83 quadrupole couplings lay typically 10% from the measured ones, but small ones can be far off, and in four salts with nearly degenerate d orbitals Fe's Mössbauer splittings were mostly 1.6 to 3 times too large."}, "notes": ["The gradients are for atoms at rest. Vzz is the tensor's principal value of largest size. A coupling is the size of eQVzz/h, for the isotope's tabulated quadrupole moment Q (Stone, IAEA, INDC(NDS)-0833, 2021). A site's number counts its element's sites in the structure's order.", "The gradient at Ni is less sure than the known error says. In our repeats of gradients over 0.3 × 10²¹ V/m² that passed our other checks, our DFT code's and VASP's sizes differed by over a quarter at 17 of 48 sites of Ni and 12 of 44 of Ir, against 4% of all others.", "The gradients are those of the magnetic state, whose order, uneven filling of the orbitals or slight distortion can give a site a gradient or an asymmetry that the structure's symmetry forbids. Where it makes a site's atoms differ, the largest is given. An NQR line leaves out the hyperfine field of that order, which would split it.", "The remaining notes are on the crystal's structure and ground state.", "r²SCAN puts the magnetic metals Cr, Fe and Co too low in energy beside many of their compounds, so one that has been made can seem unstable, most of all where that element is among its competing phases.", "r²SCAN can give a metal moments that are too large, or that the real one lacks, and can choose the wrong order."], "caution": "Some of these results are doubtful; see the notes after them.", "structure": {"cell": {"a": 4.149, "b": 5.87, "c": 12.398}, "sites": [["V", "4g", 0, 0.2462, 0], ["V", "8l", 0, 0.2514, 0.3328], ["Cr", "2b", 0, 0.5, 0.5], ["Cr", "4i", 0, 0, 0.1669], ["Cr", "4j", 0.5, 0, 0.3359], ["Ni", "2c", 0.5, 0.5, 0]], "relaxed_in": "r²SCAN", "starting_structure": "a calculated one from the Alexandria database"}, "values": {"sites": {"V1": {"Vzz_1e21_V_per_m2": 1.03, "asymmetry": 0.41, "Vzz_axis": "along a", "isotope": "51V", "quadrupole_coupling_size_MHz": 1.29, "highest_NQR_line_MHz": 0.271}, "V2": {"Vzz_1e21_V_per_m2": 0.6, "asymmetry": 0.47, "Vzz_axis": "along its bonds to Cr and Ni", "isotope": "51V", "quadrupole_coupling_size_MHz": 0.757, "highest_NQR_line_MHz": 0.158}, "Cr1": {"Vzz_1e21_V_per_m2": 4.0, "asymmetry": 0.21, "isotope": "53Cr", "quadrupole_coupling_size_MHz": 14.5, "highest_NQR_line_MHz": 7.31}, "Cr2": {"Vzz_1e21_V_per_m2": -0.38, "asymmetry": 0.02, "isotope": "53Cr", "quadrupole_coupling_size_MHz": 1.37, "highest_NQR_line_MHz": 0.684}, "Cr3": {"Vzz_1e21_V_per_m2": -2.04, "asymmetry": 0.18, "isotope": "53Cr", "quadrupole_coupling_size_MHz": 7.41, "highest_NQR_line_MHz": 3.72}, "Ni": {"Vzz_1e21_V_per_m2": 0.93, "asymmetry": 0.06, "isotope": "61Ni", "quadrupole_coupling_size_MHz": 3.65, "highest_NQR_line_MHz": 1.82}}}, "ground_state": {"method": "r²SCAN", "program": "our DFT code", "energy_above_hull_meV_per_atom": 37, "magnetic_order": "ferrimagnetic"}, "notes_on_the_results": {"notes": ["By Löwdin's projections, V1's d orbitals hold 3.94 electrons, and dxy + dx²−y² − (dxz + dyz)/2 − dz² is +0.11, with z along the axis of Vzz; V2's d orbitals hold 3.93 electrons, and dxy + dx²−y² − (dxz + dyz)/2 − dz² is +0.09, with z along the axis of Vzz. These counts move charge from anions to cations, so they compare only between sites with like neighbours, and to about 0.03 electron. A positive imbalance makes Vzz more positive, but uneven p orbitals, which aren't counted, often outweigh it.", "At Cr1, Cr2, Cr3 and Ni, a coarser mesh of k-points may change the gradient by up to a quarter, or by 0.04 × 10²¹ V/m² where it is small."]}, "run_times": {"this_property": ["Our DFT code, r²SCAN single point with electric field gradients, 2 runs (12 atoms, spin-polarised): 43 s (576 k-points) and 98 s (1,280 k-points) on 16 vCPUs (AMD EPYC).", "Our DFT code, r²SCAN single point (12 atoms, 576 k-points, spin-polarised): 60 s on 16 vCPUs (AMD EPYC).", "Together these used 54 vCPU-minutes."]}}